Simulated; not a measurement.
{"formula": "LiAlTe2", "space_group": "I-42d", "property": "point defect", "of": {"defect": "Li vacancy"}, "method": {"name": "HSE06 supercell at one k-point, with the atoms held where r²SCAN+rVV10 left them after a search in PBEsol, and corrected for its size", "program": "VASP 6.6.1, with our DFT code for the band gap and the permittivities, and pydefect 0.10.1 for the correction", "known_error": "This sort of defect wasn't checked systematically, but donors' levels deeper than 0.1 eV were 0.3 eV from measured ones on average, and anion vacancies' 0.5 eV; it binds localised holes less deeply than our study in r²SCAN, by up to 2 eV in the widest gaps."}, "notes": ["Charges from +3 to −1 were calculated, in a supercell of 48 atoms whose images lie 11.6 Å apart. There, at one mean-value k-point, away from Γ, VASP relaxed 15 defect structures with PBEsol, and then, with r²SCAN+rVV10, the best at each charge that the defect held. A relaxation stops, often at its first step in the second functional, once it is predicted to gain under 4 meV more in the first or 8 meV in the second, and that gain is counted. One that runs out of steps may have up to 50 meV left. The size correction (after Kumagai and Oba) uses a static permittivity of 7.4 to 8.0 by axis.", "Only the nearest neighbours are listed, so longer bonds may be left out.", "The remaining notes are on the crystal's structure and ground state.", "The gap in r²SCAN+rVV10 is typically 20 to 30% too narrow, by our tests.", "With spin–orbit coupling a gap in r²SCAN+rVV10 is usually too narrow, so it needn't be nearer the real one than the gap without."], "caution": "Some of these results are doubtful; see the notes after them.", "structure": {"cell": {"a": 6.35, "c": 11.766}, "sites": [["Li", "4a", 0, 0, 0], ["Al", "4b", 0, 0, 0.5], ["Te", "8d", 0.2669, 0.25, 0.125]], "relaxed_in": "r²SCAN+rVV10", "starting_structure": "a measured one from the Crystallography Open Database"}, "values": {"host_band_gap_eV": 3.08, "stable_charges": [1, 0, -1], "further_charges_may_be_stable": true, "transition_levels": [{"charges": "+1/0", "above_valence_band_eV": 0.0, "below_conduction_band_eV": 3.08}, {"charges": "0/-1", "above_valence_band_eV": 0.38, "below_conduction_band_eV": 2.7}]}, "ground_state": {"method": "r²SCAN+rVV10", "program": "our DFT code", "energy_above_hull_meV_per_atom": 0, "magnetic_order": "none"}, "notes_on_the_results": {"notes": ["VASP then ran HSE06 on five of the defect's structures and on the perfect cell, with the atoms held. Those are the states that were stable in r²SCAN or might become so, and the hybrid hasn't tested any other charge. The valence-band top is the perfect cell's highest level, moved by r²SCAN's step from its k-point to the true top, and the gap of 3.1 eV is HSE06's by our DFT code. These values leave out spin–orbit coupling, which narrows the ground state's gap by 0.22 eV.", "As the Fermi level rises through the gap, the defect's charge goes from +1 to 0, then −1. (+1/0) lies 0.00 eV above the valence-band top and 3.08 eV below the conduction-band bottom. (0/−1) lies 0.38 eV above the valence-band top and 2.70 eV below the conduction-band bottom.", "Counting from the valence-band top, the study from r²SCAN+rVV10's energies, in the same gap, has (0/−1) at 0.65 eV. That study's energy at a charge of 0 isn't plain r²SCAN's, whose self-interaction tends to spread a carrier. The trapped hole's energy is taken from its orbital, as calculated in the same structure without that carrier.", "At a charge of −1, its 4 nearest Te (at first 2.75 Å away) move about 0.2 Å inwards. At a charge of 0, with one unpaired electron and 72% of the atoms' spin on four Te, its 4 nearest Te (at first 2.75 Å away) move about 0.2 Å inwards. At a charge of +1, one Te atom nearby moves 1.0 Å towards the site, and then has 2 Al at 2.76 to 2.81 Å and 1 Te at 2.93 Å, while one other Te atom moves 0.6 Å.", "With self-interaction taken out, the study in r²SCAN traps a hole 0.65 eV from the valence-band top, at a charge of 0. Methods can differ by half an eV or more on such a carrier, even on one structure.", "No starting structure put a second hole into the first one's distortion, so a state with two may lie lower than any here, which would deepen its level or add one.", "The level (+1/0) lies so near the valence-band top that the charge +1 may not be stable. HSE06 often makes so wide a gap too narrow, by a few tenths of an eV or, in the widest, by over 2 eV, so levels may lie further from one edge or both than is given, and one just inside the true gap may be missed."]}, "run_times": {"this_property": ["Our DFT code, r²SCAN single point, 2 runs (8 atoms): 8 s (36 k-points) and 10 s (200 k-points) on 4 vCPUs (AMD EPYC).", "Our DFT code, r²SCAN single point with band energies, 2 runs (8 atoms, 36 k-points): 7 s (bands at 10 k-points) and 14 s (bands at 49 k-points) on 4 vCPUs (AMD EPYC).", "Our DFT code, HSE06 single point with band energies (8 atoms, 75 k-points, bands at 4 k-points): 49 s on 16 vCPUs (AMD EPYC).", "Our DFT code, r²SCAN single point with band energies (8 atoms, 75 k-points, bands at 4 k-points): 7 s on 4 vCPUs (AMD EPYC).", "Our DFT code, r²SCAN DFPT Γ-point phonons, permittivity and Born charges with their ground state (8 atoms, 75 k-points, further k-points of its own for the field's response): 36 s on 16 vCPUs (AMD EPYC).", "pydefect, finite-size charge corrections, 24 runs: 2 to 4 s each on 4 vCPUs (AMD EPYC), summing to 67 s.", "Its runs, timed or not, include those on the perfect crystal, and the semilocal search for the defect's structures."]}}